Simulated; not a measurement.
{"formula": "SbO2H5F6", "space_group": "P-1", "property": "orbital make-up of the electronic states", "method": {"name": "r²SCAN+rVV10, with Löwdin's projections of the states", "program": "our DFT code", "known_error": "In our tests on 61 crystals, our DFT code and VASP agreed within 0.05 eV on a centre and 1 point on a share nine times in ten, but another choice of orbitals often changes a share by 10 to 60% of itself, and typically moves a centre by 0.1 eV, or by 0.3 for an early metal's d and 0.7 for a metal's p."}, "notes": ["Our DFT code projects the states on free atoms' orbitals, made orthogonal by Löwdin's method, and our own script averages over energy, so counts and shares are approximate.", "A shell's centre is the mean energy of the middle 80% of its filled states, over all its element's atoms, and its marks are the means around their 10% and 90% points. Its count includes its share of the bonds, so a formally empty shell has one too.", "What a shell has below the lowest energy that is counted, as in the 2s bands of N, O and F, is left out, so its count can be short.", "Energies are from the valence-band top, and states are counted down to −12 eV, or −17 for Sb 5s. A shell may have gaps between its marks, so its centre is a mean and needn't be a level. Weight in a distant band can pull a mark far out, and the centre too.", "The shares of the highest filled and the lowest empty state are means over any states that are degenerate with them. Those within 0.3 eV can differ, since a flatter band nearby can outweigh that state.", "The rest of the states lies in shells that aren't named, such as most elements' outer s, or in no orbital, as between the atoms.", "These states are calculated without spin–orbit coupling, which would split Sb 5p.", "The remaining notes are on the crystal's structure and ground state.", "In a crystal of molecules, the gap in r²SCAN+rVV10 was typically 35 to 45% narrower than by G₀W₀ in our tests."], "structure": {"cell": {"a": 6.376, "b": 7.495, "c": 7.598, "alpha": 100.6, "beta": 109.08, "gamma": 114.51}, "sites": [["Sb", "2i", 0.4597, 0.1902, 0.7626], ["O", "2i", 0.0416, 0.5045, 0.6675], ["O", "2i", 0.0767, 0.1431, 0.1505], ["H", "1a", 0, 0, 0], ["H", "1g", 0, 0.5, 0.5], ["H", "2i", 0.0467, 0.38, 0.684], ["H", "2i", 0.1702, 0.2792, 0.1405], ["H", "2i", 0.1927, 0.1391, 0.2691], ["H", "2i", 0.2062, 0.6295, 0.7669], ["F", "2i", 0.1482, 0.1907, 0.7128], ["F", "2i", 0.2289, 0.8074, 0.1831], ["F", "2i", 0.2702, 0.8939, 0.6435], ["F", "2i", 0.3529, 0.5091, 0.1178], ["F", "2i", 0.4274, 0.2148, 0.5121], ["F", "2i", 0.4976, 0.1885, 0.0211]], "relaxed_in": "r²SCAN+rVV10", "starting_structure": "a calculated one from the Materials Project"}, "values": {"filled_shells": {"Sb 5s": {"electrons_per_atom": 0.6, "centre_eV": -7.42, "lower_mark_eV": -7.5, "upper_mark_eV": -6.6}, "Sb 5p": {"electrons_per_atom": 0.8, "centre_eV": -4.11, "lower_mark_eV": -4.6, "upper_mark_eV": -2.9}, "O 2p": {"electrons_per_atom": 5.0, "centre_eV": -3.16, "lower_mark_eV": -6.3, "upper_mark_eV": -0.2}, "H 1s": {"electrons_per_atom": 0.4, "centre_eV": -6.09, "lower_mark_eV": -6.5, "upper_mark_eV": -4.0}, "F 2p": {"electrons_per_atom": 5.6, "centre_eV": -2.05, "lower_mark_eV": -4.5, "upper_mark_eV": -1.0}}, "shares_within_0.3_eV_of_the_valence_band_top_percent": {"O 2p": 91, "F 2p": 7, "the rest": 1}, "shares_within_0.3_eV_of_the_conduction_band_bottom_percent": {"Sb 5s": 47, "F 2p": 28, "H 1s": 12, "O 2p": 1, "the rest": 11}, "shares_of_the_highest_filled_state_percent": {"O 2p": 91, "F 2p": 8, "the rest": 1}, "shares_of_the_lowest_empty_state_percent": {"Sb 5s": 45, "F 2p": 26, "H 1s": 15, "O 2p": 1, "the rest": 13}}, "ground_state": {"method": "r²SCAN+rVV10", "program": "our DFT code", "energy_above_hull_meV_per_atom": 0, "magnetic_order": "none"}, "notes_on_the_results": {"notes": ["The remaining notes are on the crystal's structure and ground state.", "The crystal's relaxation began in space group P1 with 28 atoms in the primitive cell, and ended within 0.03 Å of the higher symmetry of space group P-1."]}, "run_times": {"this_property": ["Our DFT code, r²SCAN+rVV10 single point with density of states (28 atoms, 80 k-points, 891-point k-mesh for the density of states): 3.1 min on 16 vCPUs (Intel Xeon)."]}}